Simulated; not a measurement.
{"formula": "MoFe3Pt4", "space_group": "Pmma", "property": "plasma frequency and Fermi velocity", "method": {"name": "r²SCAN", "program": "The DFT code and BoltzTraP2 26.3.1", "known_error": "In our tests on 28 metals, its plasma frequencies missed the measured ones by 13% in the median and were mostly too high, most of all in the magnets Fe and FeSn, at 1.7 and 2.6 times the measured."}, "notes": ["BoltzTraP2 interpolated the bands from 2736 irreducible k-points. The sums over the Fermi surface are at 300 K, without spin–orbit coupling. The plasma frequency is Drude's, unscreened. All electrons are taken to have one mean free path λ, which isn't calculated. Correlations that make electrons heavier are left out.", "These are the figures of the magnetic order that is given, and can change much with that order.", "The remaining notes are on the crystal's structure and ground state.", "r²SCAN puts the magnetic metals Cr, Fe and Co too low in energy beside many of their compounds, so one that has been made can seem unstable, most of all where that element is among its competing phases.", "r²SCAN can give a metal moments that are too large, or that the real one lacks, and can choose the wrong order."], "structure": {"cell": {"a": 8.924, "b": 5.422, "c": 4.716}, "sites": [["Mo", "2a", 0, 0, 0], ["Fe", "2b", 0, 0.5, 0], ["Fe", "2e", 0.25, 0, 0.3359], ["Fe", "2f", 0.25, 0.5, 0.3424], ["Pt", "4h", 0, 0.2522, 0.5], ["Pt", "4k", 0.25, 0.2522, 0.85]], "relaxed_in": "r²SCAN", "starting_structure": "a calculated one from the Alexandria database"}, "values": {"plasma_frequency_eV": 3.29, "rms_fermi_velocity_1e5_m_per_s": 3.54, "resistivity_times_mean_free_path_1e-16_ohm_m2": 18.2, "lowest_plasma_frequency_eV": 2.78, "highest_plasma_frequency_eV": 3.55, "resistivity_times_mean_free_path_along_best_axis_1e-16_ohm_m2": 15.3, "resistivity_times_mean_free_path_along_worst_axis_1e-16_ohm_m2": 23.1, "spin_polarisation_of_current_percent": 19}, "ground_state": {"method": "r²SCAN", "program": "dft", "energy_above_hull_meV_per_atom": 48, "magnetic_order": "ferrimagnetic"}, "notes_on_the_results": {"notes": ["The plasma frequency is 3.55 eV along b, 3.49 along c and 2.78 along a, with a root mean square of 3.29.", "The resistivity times λ is 15.3 × 10⁻¹⁶ Ω m² along c, 18.0 along b and 23.1 along a, with a harmonic mean of 18.2.", "The mean plasma frequency is 2.54 eV for the majority spin and 2.09 eV for the minority spin, which add in squares. In these sums the two spins have 0.16 and 0.31 states per eV and atom, with root-mean-square velocities of 4.63 and 2.78 × 10⁵ m/s. With one relaxation time, the current's spin polarisation is 19%, in favour of the majority spin."]}, "run_times": {"this_property": ["r²SCAN single point with band energies, 27 runs (16 atoms, 384 k-points, spin-polarised): from 23 s (bands at 72 k-points) to 2.2 min (bands at 261 k-points) on 16 vCPUs, summing to 24 min.", "BoltzTraP2, band interpolation and Boltzmann transport, 5 runs (16 atoms): from 5 s (20 bands, 72 irreducible k-points) to 49 s (21 bands, 2,736 irreducible k-points) on 4 vCPUs (Intel Xeon), summing to 84 s.", "Together these used 6.6 vCPU-hours."]}}